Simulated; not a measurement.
{"formula": "Y8Sb3AsTe4", "space_group": "R-3m", "property": "Bader charges", "method": {"name": "r²SCAN+rVV10, with Bader's analysis of the density", "program": "our DFT code", "known_error": "In our tests on over 100 crystals, our DFT code's and VASP's mean charges of an element differed by 0.01 e in the median, and by about 0.3 e at most, in perchlorates, where our DFT code's match a calculation with all the electrons."}, "notes": ["Sites are numbered by element in the order of the structure's list, and are given only where an element's atoms differ by 0.05 e or more.", "A Bader charge is not an oxidation state: in a salt it's usually smaller, and in an alloy it also counts how the atoms share the space.", "Our own script averages the atoms' charges, and gives any maximum of the density on a bond between two like atoms of a non-metal or metalloid to those atoms.", "Electrons between the atoms, as in an electride, count as an atom's unless the density has a maximum there.", "The values leave out spin–orbit coupling."], "structure": {"cell": {"a": 8.636, "c": 21.301}, "sites": [["Y", "6c", 0, 0, 0.2462], ["Y", "18h", 0.1608, 0.8392, 0.5768], ["Sb", "9d", 0.5, 0, 0.5], ["As", "3b", 0, 0, 0.5], ["Te", "3a", 0, 0, 0], ["Te", "9e", 0.5, 0, 0]], "relaxed_in": "r²SCAN+rVV10", "starting_structure": "a calculated one from the Alexandria database"}, "values": {"mean_charges_e": {"Y": 1.7, "Sb": -1.88, "As": -2.03, "Te": -1.49}, "charges_of_unlike_sites_e": {"Te1": -1.44, "Te2": -1.5}, "mean_basin_volumes_Å3": {"Y": 16.9, "Sb": 41.0, "As": 35.6, "Te": 41.3}}, "ground_state": {"method": "r²SCAN+rVV10", "program": "our DFT code", "energy_above_hull_meV_per_atom": 12, "magnetic_order": "none"}, "run_times": {"this_property": ["Our DFT code, r²SCAN+rVV10 single point with Bader charges (16 atoms, 8×8×8 k-mesh): 30 s on 16 vCPUs (AMD EPYC)."]}}